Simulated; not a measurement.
{"formula": "Cu2Ga2SeS3", "space_group": "C2", "property": "surface energy and band edges", "of": {"face": "(1 1 -1)", "terminations": ["GaS2, with Cu at 0.12 Å beneath it as cut", "CuGaSeS, with Cu at 1.80 Å beneath it as cut"]}, "method": {"name": "r²SCAN on a slab, with HSE06 for the band edges that are marked so", "program": "dft", "known_error": "In our tests on ten faces, ionisation energies were on average 0.4 eV off in HSE06 and 0.8 in r²SCAN, and up to 1.1 and 1.7 too low (MgO), and seven faces' affinities 0.3 and 0.4 eV off on average, and up to 0.9 and 1.2; the surface energy is untested."}, "notes": ["The cut breaks 4.9 Ga–S (2.30 to 2.31 Å), 2.5 Cu–S (2.29 Å) and 2.5 Cu–Se (2.43 Å) bonds per nm², for the two new faces together.", "The slab's two sides differ, so its energy and stress are their means, and any pair of numbers is in the order of the terminations.", "The slab is bare and stoichiometric. A learned potential (PET-OMat) chose its cut and starting positions, from which r²SCAN relaxed it, with its middle held. A reconstruction may have been missed.", "The remaining notes are on the crystal's structure and ground state.", "r²SCAN puts Cu's and Ag's filled d levels too high, so such a compound's gap is typically 0.6 to 1.1 eV too narrow, and can close."], "structure": {"cell": {"a": 11.926, "b": 5.38, "c": 5.397, "beta": 116.67}, "sites": [["Cu", "4c", 0.1324, 0, 0.8679], ["Ga", "4c", 0.1267, 0.4804, 0.3825], ["Se", "2a", 0, 0.7444, 0], ["S", "2b", 0, 0.2353, 0.5], ["S", "4c", 0.2498, 0.2355, 0.2522]], "relaxed_in": "r²SCAN", "starting_structure": "a calculated one from the Open Quantum Materials Database", "slab": {"atoms": 40, "thickness_A": 19.1, "surface_cell": {"a": 6.54, "b": 6.56, "gamma": 108.9}}}, "values": {"mean_surface_energy_J_per_m2": 0.5, "ionisation_energy_eV": [5.28, 5.2], "electron_affinity_eV": [4.21, 4.12], "ionisation_energy_hse06_eV": [5.93, 5.83], "electron_affinity_hse06_eV": [3.99, 3.89], "mean_tensile_surface_stress_averaged_over_directions_N_per_m": 0.5, "outer_atoms_move_out_from_slab_middle_A": [{"Ga": -0.53, "S": {"least": -0.02, "greatest": 0.28}}, {"S": 0.32, "Cu": -0.54, "Ga": -0.52, "Se": 0.08}]}, "ground_state": {"method": "r²SCAN", "program": "dft", "energy_above_hull_meV_per_atom": 5, "magnetic_order": "none"}, "notes_on_the_results": {"notes": ["Another cut of this face gives 0.51 J/m², as the mean of its two sides."]}, "run_times": {"this_property": ["The learned potential PET-OMat, first guess at the structure, which DFT may not use (8 atoms): 13 s on 4 vCPUs (AMD EPYC).", "The learned potential PET-OMat, screening and relaxations of candidate slabs, 3 runs (at most 128 atoms): from 45 s (1 face) to 4.9 min (15 faces) on 16 vCPUs, summing to 6.6 min.", "r²SCAN single point, 9 runs (16 k-points, cell with vacuum): from 20 s (24 atoms) to 40 s (40 atoms) on 16 vCPUs (AMD EPYC), summing to 4.6 min.", "r²SCAN single point, 10 runs: from 12 s (8 atoms, 80 k-points) to 78 s (24 atoms, 16 k-points, cell with vacuum) on 4 vCPUs, summing to 5.4 min.", "r²SCAN relaxation in a fixed cell, 3 runs (24 atoms, 9 k-points, cell with vacuum): from 34 s to 78 s (both of those: 5 steps) on 4 vCPUs (Intel Xeon), summing to 2.8 min.", "r²SCAN relaxation in a fixed cell, 5 runs (9 k-points, cell with vacuum): from 19 s (24 atoms, 4 steps) to 43 s (40 atoms, 6 steps) on 16 vCPUs (AMD EPYC), summing to 2.7 min.", "r²SCAN single point with band energies, 4 runs (40 atoms, 16 k-points, cell with vacuum): from 57 s to 72 s (both of those: bands at 20 k-points) on 16 vCPUs (AMD EPYC), summing to 4.4 min.", "r²SCAN single point with band energies, 2 runs (8 atoms, bands at 1 k-point): 11 s (5×5×5 k-mesh) and 11 s (48 k-points) on 4 vCPUs (AMD EPYC).", "HSE06 single point (8 atoms, 5×5×5 k-mesh): 23 s on 16 vCPUs (AMD EPYC).", "HSE06 single point, 4 runs (24 atoms, cell with vacuum): from 4.2 min (4 k-points) to 6.2 min (6 k-points) on 16 vCPUs (AMD EPYC), summing to 21 min.", "Together these used 11 vCPU-hours.", "These runs were for 4 cuts of its faces together."]}}